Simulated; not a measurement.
{"fragment": "SiO", "formula": "SiO", "face": "CoSi₂(111)", "about": "Part of a survey of atoms and small clusters of C, B, Si and P, some with N or O, which a precursor or co-reactant might leave in the thermal atomic layer deposition of CoSi2 on itself. The slab was cut from the crystal at rev-vdW-DF2's lattice (a = 5.349 Å), and is 10.7 Å thick, with its lowest 50% of atoms held and Si outermost. In rev-vdW-DF2 it had the lowest surface energy of 18 endings of 9 low-index faces that aren't polar, each in its smallest cell, at chemical potentials midway between those of the film's equilibria with its two neighbouring solids. In rev-vdW-DF2's tests of this slab with Cl, CO and an adatom, a finer k-mesh than the energies' moved an energy of adsorption by up to 0.02 eV (1.6%), a wider cell (where the site was the same) by 0.01 eV (1.2%), and more held layers by 0.09 eV (7.5%), where the percentages are of those energies' mean size.", "method": "Plane-wave PAW DFT. rev-vdW-DF2 made the structures and vibrations, from starts that learned potentials proposed, and r²SCAN+rVV10, optB88-vdW and RPBE are single points on those structures. optB88-vdW is close kin to rev-vdW-DF2, so their agreement shows little, and RPBE has no dispersion, so it binds large fragments too weakly. A star marks what is adsorbed. Each fragment is alone in its cell on a clean face, where a film that grows is crowded and rough. Energies are electronic, with no zero-point energy unless they say so. The slab is Co36Si72, with its lowest 54 atoms held, in a cell of 1.12 nm² by 25 Å, with a dipole correction. Its k-mesh is 2×2 shifted for structures and 3×3 shifted for energies, which are extrapolated from a Gaussian smearing of 0.2 eV. Each energy had a search for lower electronic states. rev-vdW-DF2's also tested for a magnet, and the other methods have spin only where it found one. Free molecules and solids were relaxed in rev-vdW-DF2 too, in cells and meshes of their own, and each method has one cutoff for them and the slab. Atoms count as bonded within 1.22 times the sum of their covalent radii plus 0.1 Å, and hollows of different stacking aren't told apart. Wavenumbers are with the slab held still, so by the reduced mass the stretch of a bond to one of its atoms is too low, by up to about half where that atom is much the lighter.", "search": "The learned potential PET-MAD relaxed 40 starts, which were made by docking it at random sites. It then tried 16 changes to the lowest. Another learned potential relaxed 48 more starts. DFT relaxed 2 of the proposed structures.", "known_errors": ["Against 9 binding energies of H, O and small molecules on Ru, Rh and Ir, derived from measurements, the mean absolute error was 0.33 eV (29% of the mean size) in rev-vdW-DF2, 0.49 (43%) in r²SCAN+rVV10, 0.33 (29%) in optB88-vdW and 0.29 (25%) in RPBE. In rev-vdW-DF2, all of them were too strong. RPBE's error is mostly that of NH₃ and two alkanes, which it binds too weakly or not at all. In rev-vdW-DF2, 7 differences between them of over 0.2 eV (0.61 on average) were 25% off, and 100% had the right sign. So rev-vdW-DF2 missed our pass mark (0.2 eV and 25%, with differences under 50% off and 85% right in sign). Trends between faces are barely tested. No measured case had a halogen, a precursor or a large ligand, or was on Mo or a compound.", "No measured case had B, Si, P, a bare cluster or a C–C scission, and the error in an energy of formation grows with each atom.", "A random 75 early fragments were searched again, about three times as hard and from another seed. In rev-vdW-DF2 that found a state over 0.1 eV lower (3% of a mean formation energy) in 6 of them, by at most 0.8 eV. The larger ones among them had had about 50 to 65 starts on PET-MAD, where later ones have 112."], "adsorption_energy_eV": {"reaction": "SiO(g) → SiO*", "rev-vdW-DF2": -2.43, "r²SCAN+rVV10": -2.85, "optB88-vdW": -2.36, "RPBE": -1.92, "range": "0.93 eV, 39% of their mean size (0.49 eV without RPBE)", "signs": "agree"}, "formation_energy_eV": {"reaction": "H2O(g) + SiH4(g) → SiO* + 3 H2(g)", "rev-vdW-DF2": -1.12, "r²SCAN+rVV10": -1.09, "optB88-vdW": -1.13, "RPBE": -0.57, "range": "0.56 eV, 57% of their mean size (0.04 eV without RPBE)", "signs": "agree"}, "desorption": {"about": "Whole, by detailed balance with an ideal gas, assuming that every collision sticks with no barrier, on 15 sites a nm². It may react sooner. The adsorbate's atoms vibrate harmonically on a rigid slab, with imaginary modes and those under 50 cm⁻¹ raised to that, which understates the entropy of what is loosely bound.", "°C": [200, 300, 400], "rev-vdW-DF2_zero_point_change_on_adsorbing_eV": 0.05, "free_energy_of_adsorption_at_10_Pa_eV": {"rev-vdW-DF2": [-1.19, -0.94, -0.69], "r²SCAN+rVV10": [-1.6, -1.35, -1.1], "optB88-vdW": [-1.11, -0.86, -0.62], "RPBE": [-0.68, -0.43, -0.18]}, "log10_rate_constant_per_s": {"rev-vdW-DF2": [-8.6, -4.2, -1.1], "r²SCAN+rVV10": [-13.0, -7.8, -4.3], "optB88-vdW": [-7.8, -3.6, -0.6], "RPBE": [-3.2, 0.3, 2.7], "range": [9.8, 8.1, 7.0], "range_without_RPBE": [5.2, 4.2, 3.7]}}, "in_rev-vdW-DF2": {"bonded": "O to 1 Si; Si to 1 Co and 3 Si", "bonds_to_the_slab_Å": {"O1–Si(s)": [1.71], "Si2–Co(s)": [2.37], "Si2–Si(s)": [2.52, 2.52, 2.73]}, "own_bonds_Å": {"O1–Si2": 1.7}, "bader_charge_e": -0.65, "bader_charges_e": {"O1": -1.58, "Si2": 0.93}, "work_function_eV": {"clean": 5.15, "with_it": 5.26}, "d_band_centre_of_the_bonded_atoms_when_clean_eV": -1.26, "largest_move_of_a_slab_atom_Å": 0.21, "wavenumbers_cm-1": "156 171 211 260 545 697", "poses_and_their_eV_above_it_on_the_structures_mesh": [["O to 1 Si; Si to 1 Co and 3 Si", 0.0], ["O to 1 Co and 1 Si; Si to 1 Co and 2 Si", 0.18]], "structure_Å": "O1 0.00 0.00 1.66; Si2 -1.46 0.84 1.47; Si(s) 0.58 -0.34 0.09; Co(s) -1.30 0.75 -0.89; Si(s) -3.17 -0.35 0.05; Si(s) -1.28 2.92 0.05"}, "run_times": ["a search for a fragment's poses with the learned potential PET-MAD (110 atoms): 365 s on 16 vCPUs (Intel Xeon).", "relaxations with a learned potential, and not DFT (110 atoms): 6 s on one shared H100.", "rev-vdW-DF2 relaxation of a slab, 3 runs (108 to 110 atoms): 32 to 196 s each on 16 vCPUs (AMD EPYC, Intel Xeon).", "rev-vdW-DF2 single point on a slab, with a search for lower electronic states, 3 runs (108 to 110 atoms): 21 to 331 s each on 16 vCPUs (AMD EPYC).", "r²SCAN+rVV10 single point on a slab, with a search for lower electronic states, 2 runs (108 to 110 atoms): 135 to 143 s each on 16 vCPUs (AMD EPYC).", "optB88-vdW single point on a slab, with a search for lower electronic states, 2 runs (108 to 110 atoms): 38 to 44 s each on 16 vCPUs (AMD EPYC).", "RPBE single point on a slab, with a search for lower electronic states, 2 runs (108 to 110 atoms): 31 to 73 s each on 16 vCPUs (AMD EPYC).", "rev-vdW-DF2 force constants of an adsorbate by finite differences in the DFT code (110 atoms): 423 s on 16 vCPUs (Intel Xeon)."]}